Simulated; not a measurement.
{"formula": "Bi2MgCoO6", "space_group": "P2_1/c", "property": "band gap", "method": {"name": "HSE06, without phonons or spin–orbit coupling", "program": "dft", "known_error": "In our tests HSE06 and r²SCAN disagreed on which magnets are half-metals, as on Co₂MnSi and Co₂FeSi, and we have no test of one spin's gap against measurement."}, "notes": ["HSE06 exaggerates a metal's splitting of the spins, and can make a half-metal of one that really has no such gap, or no moments.", "The calculation keeps the crystal's symmetry, so it could miss a gap that needs orbitals or charges to order, or atoms to pair.", "The remaining notes are on the crystal's structure and ground state.", "r²SCAN+U can choose the wrong magnetic order, or give one to a crystal that really has none."], "caution": "The crystal's structure or ground state is in some doubt; see the notes after the results.", "values": {"band_gap_eV": 0.0, "gap_of_one_spin_eV": 2.97, "sizes_of_the_largest_moments_within_atomic_spheres_μB": {"O": 0.16, "Co": 0.1}}, "structure": {"cell": {"a": 5.305, "b": 5.614, "c": 9.285, "beta": 124.82}, "sites": [["Bi", "4e", 0.2335, 0.0582, 0.7433], ["Mg", "2a", 0, 0, 0], ["Co", "2d", 0.5, 0, 0.5], ["O", "4e", 0.1609, 0.184, 0.4607], ["O", "4e", 0.2612, 0.7142, 0.4477], ["O", "4e", 0.3573, 0.0348, 0.2604]], "relaxed_in": "r²SCAN+U (U = 2.3 eV on Co)", "starting_structure": "a calculated one from the Alexandria database"}, "ground_state": {"method": "r²SCAN+U", "program": "dft", "energy_above_hull_meV_per_atom": 76, "band_gap_eV": 0.0, "band_gap_with_spin_orbit_eV": 0.0, "magnetic_order": "ferromagnetic"}, "notes_on_the_results": {"notes": ["It is a half-metal in HSE06: the majority spin has a gap of 2.97 eV, with the Fermi level about 0.2 eV above the gap's lower edge.", "In r²SCAN+U it isn't a half-metal.", "The remaining notes are on the crystal's structure and ground state.", "The crystal comes out as a metal with its U, which suits insulators: a U favours moments, and an order of charges or orbitals that would open a gap can be missed."]}, "run_times": {"this_property": ["HSE06 single point with band energies (20 atoms, 64 k-points, bands at 9 k-points, spin-polarised): 13 min on 16 vCPUs (AMD EPYC).", "PBEsol+U single point (20 atoms, 12 k-points, spin-polarised): 19 s on 4 vCPUs (AMD EPYC).", "HSE06 single point (20 atoms, 64 k-points, spin-polarised): 23 min on 16 vCPUs (AMD EPYC).", "Together these used 9.6 vCPU-hours."]}}